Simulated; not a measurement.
{"series": "The ions of ScFₙ, in the gas", "what_changes": "the number of F ligands, n", "about": "These values are gathered from the members' own records, and the series may have further members that aren't given here. A pair of members is compared in the methods that have both. The methods disagree on it if two put it in opposite orders, each by more than any stated margin, and it's otherwise too close to tell if one is within that margin. Signs are counted likewise. A percentage is null where the mean size is within the margin. Agreement between methods doesn't show that they're right.", "quantities": [{"quantity": "the vertical ionisation energy, in eV", "methods_and_checks": ["Single points in PySCF, in a triple-zeta basis with diffuse functions (quadruple zeta for CCSD(T)), on ωB97X-D3(BJ) structures, with a shared spin–orbit shift and, unless the value is vertical, zero-point energy. A member may never have been made. The check that follows covers only the members that are marked as within it. On 24 measured vertical ionisation energies of transition metals' compounds (d⁰ and d¹⁰ halides and oxides, metallocenes and two carbonyls), ωB97M-V is off by a mean of 0.22 eV (2.3%), which passes the limit of 5% that was set beforehand, as do its trends."], "members": [{"member": "ScF", "note": "The lowest state of ScF⁺ at the neutral's structure differs from the neutral's by more than one electron's orbital, so a spectrum's first strong band may be another's. In ωB97M-V, ScF is a mixture of spins (⟨S²⟩ is 0.35, against 0.00 for a pure singlet), and no energy is corrected for that.", "ωB97M-V": 6.46, "PBE0-D3(BJ)": 6.43, "r²SCAN-D4": 6.46, "B2GP-PLYP-D3(BJ)": 6.56, "CCSD(T)": 6.77}, {"member": "ScF2", "ωB97M-V": 7.12, "PBE0-D3(BJ)": 7.2, "r²SCAN-D4": 7.07, "B2GP-PLYP-D3(BJ)": 7.18, "CCSD(T)": 7.16}, {"member": "ScF3", "ωB97M-V": 14.17, "PBE0-D3(BJ)": 13.61, "r²SCAN-D4": 13.09, "B2GP-PLYP-D3(BJ)": 14.16, "CCSD(T)": 14.51}], "agreement": {"margin": 0.05, "all methods": {"on_each_member's_sign": {"agree": 3, "disagree": 0}, "on_each_pair's_order": {"agree": 3, "disagree": 0}}, "PBE0-D3(BJ) against ωB97M-V": {"on_each_member's_sign": {"agree": 3, "disagree": 0}, "on_each_pair's_order": {"agree": 3, "disagree": 0}, "mean_difference": -0.17, "mean_absolute_difference_as_percent_of_the_mean_size": 2.4, "mean_absolute_difference_in_changes_between_members_as_percent_of_their_mean_size": 8.3}, "r²SCAN-D4 against ωB97M-V": {"on_each_member's_sign": {"agree": 3, "disagree": 0}, "on_each_pair's_order": {"agree": 3, "disagree": 0}, "mean_difference": -0.377, "mean_absolute_difference_as_percent_of_the_mean_size": 4.1, "mean_absolute_difference_in_changes_between_members_as_percent_of_their_mean_size": 14.0}, "B2GP-PLYP-D3(BJ) against ωB97M-V": {"on_each_member's_sign": {"agree": 3, "disagree": 0}, "on_each_pair's_order": {"agree": 3, "disagree": 0}, "mean_difference": 0.05, "mean_absolute_difference_as_percent_of_the_mean_size": 0.6, "mean_absolute_difference_in_changes_between_members_as_percent_of_their_mean_size": 1.4}, "CCSD(T) against ωB97M-V": {"on_each_member's_sign": {"agree": 3, "disagree": 0}, "on_each_pair's_order": {"agree": 3, "disagree": 0}, "mean_difference": 0.23, "mean_absolute_difference_as_percent_of_the_mean_size": 2.5, "mean_absolute_difference_in_changes_between_members_as_percent_of_their_mean_size": 3.9}}}, {"quantity": "the adiabatic ionisation energy, in eV", "methods_and_checks": ["Single points in PySCF, in a triple-zeta basis with diffuse functions (quadruple zeta for CCSD(T)), on ωB97X-D3(BJ) structures, with a shared spin–orbit shift and, unless the value is vertical, zero-point energy. A member may never have been made. Each ion has the lowest form that any start reached. Other isomers weren't searched for, and may lie lower. The check that follows covers only the members that are marked as within it. On 23 measured adiabatic ionisation energies of transition metals' compounds (small oxides, carbonyls, Cp compounds and three monofluorides), ωB97M-V is off by a mean of 0.22 eV (2.9%), which passes the limit of 5% that was set beforehand, as do its trends."], "members": [{"member": "ScF", "note": "It's within the check. In ωB97M-V, ScF is a mixture of spins (⟨S²⟩ is 0.35, against 0.00 for a pure singlet), and no energy is corrected for that.", "ωB97M-V": 6.46, "PBE0-D3(BJ)": 6.42, "r²SCAN-D4": 6.48, "B2GP-PLYP-D3(BJ)": 6.56, "CCSD(T)": 6.77}, {"member": "ScF2", "note": "It's within the check.", "ωB97M-V": 6.98, "PBE0-D3(BJ)": 7.02, "r²SCAN-D4": 6.91, "B2GP-PLYP-D3(BJ)": 7.05, "CCSD(T)": 7.03}, {"member": "ScF3", "note": "It's within the check.", "ωB97M-V": 12.98, "PBE0-D3(BJ)": 12.82, "r²SCAN-D4": 12.58, "B2GP-PLYP-D3(BJ)": 13.22, "CCSD(T)": 13.32}], "agreement": {"margin": 0.05, "all methods": {"on_each_member's_sign": {"agree": 3, "disagree": 0}, "on_each_pair's_order": {"agree": 3, "disagree": 0}}, "PBE0-D3(BJ) against ωB97M-V": {"on_each_member's_sign": {"agree": 3, "disagree": 0}, "on_each_pair's_order": {"agree": 3, "disagree": 0}, "mean_difference": -0.0533, "mean_absolute_difference_as_percent_of_the_mean_size": 0.9, "mean_absolute_difference_in_changes_between_members_as_percent_of_their_mean_size": 3.1}, "r²SCAN-D4 against ωB97M-V": {"on_each_member's_sign": {"agree": 3, "disagree": 0}, "on_each_pair's_order": {"agree": 3, "disagree": 0}, "mean_difference": -0.15, "mean_absolute_difference_as_percent_of_the_mean_size": 1.9, "mean_absolute_difference_in_changes_between_members_as_percent_of_their_mean_size": 6.4}, "B2GP-PLYP-D3(BJ) against ωB97M-V": {"on_each_member's_sign": {"agree": 3, "disagree": 0}, "on_each_pair's_order": {"agree": 3, "disagree": 0}, "mean_difference": 0.137, "mean_absolute_difference_as_percent_of_the_mean_size": 1.6, "mean_absolute_difference_in_changes_between_members_as_percent_of_their_mean_size": 2.6}, "CCSD(T) against ωB97M-V": {"on_each_member's_sign": {"agree": 3, "disagree": 0}, "on_each_pair's_order": {"agree": 3, "disagree": 0}, "mean_difference": 0.233, "mean_absolute_difference_as_percent_of_the_mean_size": 2.6, "mean_absolute_difference_in_changes_between_members_as_percent_of_their_mean_size": 4.4}}}, {"quantity": "the adiabatic electron affinity, in eV", "methods_and_checks": ["Single points in PySCF, in a triple-zeta basis with diffuse functions (quadruple zeta for CCSD(T)), on ωB97X-D3(BJ) structures, with a shared spin–orbit shift and, unless the value is vertical, zero-point energy. A member may never have been made. Each ion has the lowest form that any start reached. Other isomers weren't searched for, and may lie lower. The check that follows covers only the members that are marked as within it. On 36 measured adiabatic electron affinities of transition metals' compounds (mostly oxides and carbonyls, with only two halides), ωB97M-V is off by a mean of 0.20 eV (9.8%), which passes the limit of 12% that was set beforehand, as do its trends."], "members": [{"member": "ScF", "note": "In ωB97M-V, ScF is a mixture of spins (⟨S²⟩ is 0.35, against 0.00 for a pure singlet), and no energy is corrected for that.", "ωB97M-V": 0.81, "PBE0-D3(BJ)": 0.89, "r²SCAN-D4": 0.79, "B2GP-PLYP-D3(BJ)": 0.77, "CCSD(T)": 0.76}, {"member": "ScF2", "ωB97M-V": 1.13, "PBE0-D3(BJ)": 1.03, "r²SCAN-D4": 0.9, "B2GP-PLYP-D3(BJ)": 1.13, "CCSD(T)": 1.35}, {"member": "ScF3", "ωB97M-V": 0.93, "PBE0-D3(BJ)": 1.05, "r²SCAN-D4": 1.06, "B2GP-PLYP-D3(BJ)": 1.01, "CCSD(T)": 0.99}], "agreement": {"margin": 0.05, "all methods": {"on_each_member's_sign": {"agree": 3, "disagree": 0}, "on_each_pair's_order": {"agree": 2, "disagree": 1}}, "PBE0-D3(BJ) against ωB97M-V": {"on_each_member's_sign": {"agree": 3, "disagree": 0}, "on_each_pair's_order": {"agree": 2, "disagree": 0, "too_close_to_tell": 1}, "mean_difference": 0.0333, "mean_absolute_difference_as_percent_of_the_mean_size": 10.5, "mean_absolute_difference_in_changes_between_members_as_percent_of_their_mean_size": 68.8}, "r²SCAN-D4 against ωB97M-V": {"on_each_member's_sign": {"agree": 3, "disagree": 0}, "on_each_pair's_order": {"agree": 2, "disagree": 1}, "mean_difference": -0.04, "mean_absolute_difference_as_percent_of_the_mean_size": 13.2, "mean_absolute_difference_in_changes_between_members_as_percent_of_their_mean_size": 112.5}, "B2GP-PLYP-D3(BJ) against ωB97M-V": {"on_each_member's_sign": {"agree": 3, "disagree": 0}, "on_each_pair's_order": {"agree": 3, "disagree": 0}, "mean_difference": 0.0133, "mean_absolute_difference_as_percent_of_the_mean_size": 4.2, "mean_absolute_difference_in_changes_between_members_as_percent_of_their_mean_size": 37.5}, "CCSD(T) against ωB97M-V": {"on_each_member's_sign": {"agree": 3, "disagree": 0}, "on_each_pair's_order": {"agree": 3, "disagree": 0}, "mean_difference": 0.0767, "mean_absolute_difference_as_percent_of_the_mean_size": 11.5, "mean_absolute_difference_in_changes_between_members_as_percent_of_their_mean_size": 84.4}}}, {"quantity": "the peak of the total cross section for ionisation by electrons, in Å²", "methods_and_checks": ["The binary-encounter-Bethe (BEB) model, on PySCF's Hartree–Fock orbitals with its threshold moved to DFT's ionisation energy, or on G₀W₀'s levels from ωB97X-D3(BJ). Both have core potentials beyond Ne. On 1 measured peak cross section of a transition metal's compound, BEB on Hartree–Fock's levels is off by 0.30 Å² (2.0%), but that is too few to judge."], "members": [{"member": "ScF", "note": "In ωB97M-V, ScF is a mixture of spins (⟨S²⟩ is 0.35, against 0.00 for a pure singlet), and no energy is corrected for that.", "BEB on Hartree–Fock's levels": 5.9, "BEB on G₀W₀'s levels": 5.99}, {"member": "ScF2", "BEB on Hartree–Fock's levels": 5.37, "BEB on G₀W₀'s levels": 6.36}, {"member": "ScF3", "BEB on Hartree–Fock's levels": 5.76, "BEB on G₀W₀'s levels": 6.89}], "agreement": {"BEB on G₀W₀'s levels against BEB on Hartree–Fock's levels": {"on_each_member's_sign": {"agree": 3, "disagree": 0}, "on_each_pair's_order": {"agree": 1, "disagree": 2}, "mean_difference": 0.737, "mean_absolute_difference_as_percent_of_the_mean_size": 13.0, "mean_absolute_difference_in_changes_between_members_as_percent_of_their_mean_size": 196.2}}}, {"quantity": "the mean static electronic polarisability, in Å³", "methods_and_checks": ["ωB97M-V without its VV10 term, in PySCF, with all electrons in x2c-TZVPPall and diffuse functions. The polarisability is the electronic part alone, from the dipole in small static fields. The check that follows covers only the members that are marked as within it. On 16 measured polarisabilities (of hydrides, halides, three metallocenes and OsO4), ωB97M-V is off by a mean of 0.31 Å³ (3.6%), which passes the limit of 6% that was set beforehand, as do its trends."], "members": [{"member": "ScF", "note": "In ωB97M-V, ScF is a mixture of spins (⟨S²⟩ is 0.35, against 0.00 for a pure singlet), and no energy is corrected for that.", "ωB97M-V": 13.6}, {"member": "ScF2", "ωB97M-V": 12.2}, {"member": "ScF3", "ωB97M-V": 4.15}]}]}